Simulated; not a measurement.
{"formula": "Cd5TeSe4", "space_group": "P3m1", "property": "surface energy and band edges", "of": {"face": "(1 1 -2 0)", "termination": "Cd5TeSe4, with Cd5TeSe4 at 2.19 Å beneath it as cut"}, "method": {"name": "r²SCAN+rVV10 on a slab", "program": "dft", "known_error": "In our r²SCAN tests on ten faces, ionisation energies were 0.8 eV too low on average and up to 1.7 (MgO and ZnO), and seven faces' affinities 0.4 eV off on average and up to 1.2; the surface energy is untested."}, "notes": ["The cut breaks 5.9 Cd–Se (2.66 Å) and 1.5 Cd–Te (2.77 Å) bonds per nm², for the two new faces together.", "The slab is bare and stoichiometric. A learned potential (PET-OMat) chose its cut and starting positions, from which r²SCAN+rVV10 relaxed it, with its middle held. A reconstruction may have been missed.", "The remaining notes are on the crystal's structure and ground state.", "The ground state's band edges weren't searched for again with spin–orbit coupling, so its gap with that may be too wide. The ground state's two gaps alone don't show whether spin–orbit coupling has inverted the bands.", "With spin–orbit coupling a gap in r²SCAN+rVV10 is usually too narrow, unless the bands are inverted, so it needn't be nearer the real one than the gap without."], "caution": "Some of these results are doubtful; see the notes after them.", "structure": {"cell": {"a": 4.374, "c": 35.711}, "sites": [["Cd", "1a", 0, 0, 0], ["Cd", "1a", 0, 0, 0.1949], ["Cd", "1a", 0, 0, 0.3898], ["Cd", "1a", 0, 0, 0.5847], ["Cd", "1a", 0, 0, 0.7922], ["Cd", "1b", "1/3", "2/3", 0.0975], ["Cd", "1b", "1/3", "2/3", 0.2923], ["Cd", "1b", "1/3", "2/3", 0.4872], ["Cd", "1b", "1/3", "2/3", 0.6817], ["Cd", "1b", "1/3", "2/3", 0.8895], ["Te", "1a", 0, 0, 0.7133], ["Te", "1a", 0, 0, 0.921], ["Se", "1a", 0, 0, 0.1207], ["Se", "1a", 0, 0, 0.3155], ["Se", "1a", 0, 0, 0.5104], ["Se", "1b", "1/3", "2/3", 0.0233], ["Se", "1b", "1/3", "2/3", 0.2181], ["Se", "1b", "1/3", "2/3", 0.413], ["Se", "1b", "1/3", "2/3", 0.6078], ["Se", "1b", "1/3", "2/3", 0.8156]], "relaxed_in": "r²SCAN+rVV10", "starting_structure": "a calculated one from the Alexandria database", "slab": {"atoms": 160, "thickness_A": 17.5, "surface_cell": {"a": 7.58, "b": 35.71, "gamma": 90.0}}}, "values": {"surface_energy_J_per_m2": 0.39, "ionisation_energy_eV": 5.31, "electron_affinity_eV": 4.88, "gap_at_face_eV": 0.43, "tensile_surface_stress_averaged_over_directions_N_per_m": 0.3, "outer_atoms_move_out_from_slab_middle_A": {"Cd": {"least": -0.65, "greatest": -0.29}, "Te": 0.6, "Se": 0.08}}, "ground_state": {"method": "r²SCAN+rVV10", "program": "dft", "energy_above_hull_meV_per_atom": 12, "magnetic_order": "none"}, "notes_on_the_results": {"notes": ["HSE06 wasn't run on this slab, and so gives no band edges, but it gives the crystal a gap of 0.86 eV.", "The values leave out spin–orbit coupling, which takes the crystal's gap from 0.43 to 0.18 eV, and can move both band edges. If it inverts the bands, the real face may have states that cross the gap.", "The remaining notes are on the crystal's structure and ground state.", "In r²SCAN+rVV10, a gap as narrow as this crystal's is often half the real one, or less."]}, "run_times": {"this_property": ["The learned potential PET-OMat, first guess at the structure, which DFT may not use (20 atoms): 7 s on 4 vCPUs (Intel Xeon).", "The learned potential PET-OMat, screening and relaxations of candidate slabs, 4 runs (at most 128 atoms): from 46 s (1 face) to 9.7 min (15 faces) on 16 vCPUs, summing to 18 min.", "r²SCAN+rVV10 relaxation in a fixed cell (100 atoms, 3 k-points, cell with vacuum, 4 steps): 8 s on one H100 GPU.", "r²SCAN+rVV10 single point (100 atoms, 4 k-points, cell with vacuum): 8 s on one H100 GPU.", "r²SCAN+rVV10 single point, 2 runs (20 atoms): 69 s (64 k-points) and 2.1 min (63 k-points) on 4 vCPUs.", "r²SCAN+rVV10 single point (20 atoms, 468 k-points): 2.4 min on 16 vCPUs (AMD EPYC).", "r²SCAN+rVV10 relaxation in a fixed cell, 3 runs (cell with vacuum): from 5.0 min (100 atoms, 6 k-points, 6 steps) to 9.7 min (160 atoms, 3 k-points, 5 steps) on 16 vCPUs (Intel Xeon), summing to 20 min.", "r²SCAN+rVV10 single point, 16 runs: from 55 s (20 atoms, 63 k-points) to 11 min (100 atoms, 26 k-points, cell with vacuum) on 16 vCPUs, summing to 66 min.", "r²SCAN+rVV10 single point, 4 runs (200 atoms, cell with vacuum): from 5.3 min (4 k-points) to 18 min (14 k-points) on 32 vCPUs (Intel Xeon), summing to 45 min.", "r²SCAN+rVV10 single point with band energies, 2 runs (cell with vacuum): 12 min (100 atoms, 7 k-points, bands at 15 k-points) and 22 min (160 atoms, 4 k-points, bands at 11 k-points) on 16 vCPUs (Intel Xeon).", "r²SCAN+rVV10 single point with band energies, 2 runs (20 atoms, bands at 1 k-point): 37 s (36 k-points) and 45 s (49 k-points) on 4 vCPUs (Intel Xeon).", "HSE06 single point (20 atoms, 36 k-points): 2.1 min on 16 vCPUs (AMD EPYC).", "HSE06 single point (60 atoms, 4 k-points, cell with vacuum): 14 min on 16 vCPUs (Intel Xeon).", "Together these used 66 vCPU-hours and 16 s of an H100.", "These runs were for 6 cuts of its faces together."]}}